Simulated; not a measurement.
{"series": "Ions by the loss of X from In(NMe3)X2, in the gas", "what_changes": "the ligand X", "about": "These values are gathered from the members' own records, and the series may have further members that aren't given here. A pair of members is compared in the methods that have both. The methods disagree on it if two put it in opposite orders, each by more than any stated margin, and it's otherwise too close to tell if one is within that margin. Signs are counted likewise. A percentage is null where the mean size is within the margin. Agreement between methods doesn't show that they're right.", "quantities": [{"quantity": "the threshold at 0 K of dissociative attachment, with the electron on what is lost, in eV", "methods_and_checks": ["A threshold is the least energy that an electron has to bring for the parts at rest, with no barrier or resonance calculated, and a negative one means that the step gives out energy. Single points in PySCF, in a triple-zeta basis with diffuse functions (quadruple zeta for CCSD(T)), on ωB97X-D3(BJ) structures, with a shared spin–orbit shift and, unless the value is vertical, zero-point energy. A member may never have been made. Each ion has the lowest form that any start reached. Other isomers weren't searched for, and may lie lower. Thresholds of attachment aren't checked against measurements."], "members": [{"member": "e⁻ + InH2(NMe3) → InH(NMe3) + H⁻ (X = H)", "ωB97M-V": 0.94, "PBE0-D3(BJ)": 1.05, "r²SCAN-D4": 1.1, "B2GP-PLYP-D3(BJ)": 1.03, "CCSD(T)": 0.92}, {"member": "e⁻ + InMe2(NMe3) → InMe(NMe3) + CH3⁻ (X = Me)", "ωB97M-V": 1.28, "PBE0-D3(BJ)": 1.36, "r²SCAN-D4": 1.37, "B2GP-PLYP-D3(BJ)": 1.24, "CCSD(T)": 1.23}, {"member": "e⁻ + InCl2(NMe3) → InCl(NMe3) + Cl⁻ (X = Cl)", "ωB97M-V": -1.15, "PBE0-D3(BJ)": -1.09, "r²SCAN-D4": -1.0, "B2GP-PLYP-D3(BJ)": -1.2, "CCSD(T)": -1.16}], "agreement": {"margin": 0.05, "all methods": {"on_each_member's_sign": {"agree": 3, "disagree": 0}, "on_each_pair's_order": {"agree": 3, "disagree": 0}}, "PBE0-D3(BJ) against ωB97M-V": {"on_each_member's_sign": {"agree": 3, "disagree": 0}, "on_each_pair's_order": {"agree": 3, "disagree": 0}, "mean_difference": 0.0833, "mean_absolute_difference_as_percent_of_the_mean_size": 7.4, "mean_absolute_difference_in_changes_between_members_as_percent_of_their_mean_size": 2.1}, "r²SCAN-D4 against ωB97M-V": {"on_each_member's_sign": {"agree": 3, "disagree": 0}, "on_each_pair's_order": {"agree": 3, "disagree": 0}, "mean_difference": 0.133, "mean_absolute_difference_as_percent_of_the_mean_size": 11.9, "mean_absolute_difference_in_changes_between_members_as_percent_of_their_mean_size": 2.9}, "B2GP-PLYP-D3(BJ) against ωB97M-V": {"on_each_member's_sign": {"agree": 3, "disagree": 0}, "on_each_pair's_order": {"agree": 3, "disagree": 0}, "mean_difference": 0.0, "mean_absolute_difference_as_percent_of_the_mean_size": 5.3, "mean_absolute_difference_in_changes_between_members_as_percent_of_their_mean_size": 5.8}, "CCSD(T) against ωB97M-V": {"on_each_member's_sign": {"agree": 3, "disagree": 0}, "on_each_pair's_order": {"agree": 3, "disagree": 0}, "mean_difference": -0.0267, "mean_absolute_difference_as_percent_of_the_mean_size": 2.4, "mean_absolute_difference_in_changes_between_members_as_percent_of_their_mean_size": 1.6}}}, {"quantity": "the threshold at 0 K of dissociative ionisation, in eV", "methods_and_checks": ["A threshold is the least energy that an electron has to bring for the parts at rest, with no barrier or resonance calculated, and a negative one means that the step gives out energy. Single points in PySCF, in a triple-zeta basis with diffuse functions (quadruple zeta for CCSD(T)), on ωB97X-D3(BJ) structures, with a shared spin–orbit shift and, unless the value is vertical, zero-point energy. A member may never have been made. Each ion has the lowest form that any start reached. Other isomers weren't searched for, and may lie lower. The check that follows covers only the members that are marked as within it. On 16 measured thresholds of dissociative ionisation (of halomethanes, three hydrides and three carbonyls), ωB97M-V is off by a mean of 0.25 eV (2.1%), which passes the limit of 3% that was set beforehand, as do its trends."], "members": [{"member": "e⁻ + InH2(NMe3) → InH(NMe3)⁺ + H + 2 e⁻ (X = H)", "ωB97M-V": 8.4, "PBE0-D3(BJ)": 8.24, "r²SCAN-D4": 8.34, "B2GP-PLYP-D3(BJ)": 8.19, "CCSD(T)": 8.37}, {"member": "e⁻ + InMe2(NMe3) → InMe(NMe3)⁺ + CH3 + 2 e⁻ (X = Me)", "ωB97M-V": 7.74, "PBE0-D3(BJ)": 7.58, "r²SCAN-D4": 7.49, "B2GP-PLYP-D3(BJ)": 7.54, "CCSD(T)": 7.72}, {"member": "e⁻ + InCl2(NMe3) → InCl(NMe3)⁺ (as loosely held pieces) + Cl + 2 e⁻ (X = Cl)", "note": "InCl(NMe3)⁺ has 1 stretched or broken In–N bond (5.69 Å). Without the long bond, its pieces are InCl (Hirshfeld charge +0.12) and C3H9N (Hirshfeld charge +0.88). So this value isn't comparable with an intact ion's.", "ωB97M-V": 10.02, "PBE0-D3(BJ)": 9.87, "r²SCAN-D4": 9.97, "B2GP-PLYP-D3(BJ)": 9.91, "CCSD(T)": 10.05}], "agreement": {"margin": 0.05, "all methods": {"on_each_member's_sign": {"agree": 3, "disagree": 0}, "on_each_pair's_order": {"agree": 3, "disagree": 0}}, "PBE0-D3(BJ) against ωB97M-V": {"on_each_member's_sign": {"agree": 3, "disagree": 0}, "on_each_pair's_order": {"agree": 3, "disagree": 0}, "mean_difference": -0.157, "mean_absolute_difference_as_percent_of_the_mean_size": 1.8, "mean_absolute_difference_in_changes_between_members_as_percent_of_their_mean_size": 0.4}, "r²SCAN-D4 against ωB97M-V": {"on_each_member's_sign": {"agree": 3, "disagree": 0}, "on_each_pair's_order": {"agree": 3, "disagree": 0}, "mean_difference": -0.12, "mean_absolute_difference_as_percent_of_the_mean_size": 1.4, "mean_absolute_difference_in_changes_between_members_as_percent_of_their_mean_size": 8.8}, "B2GP-PLYP-D3(BJ) against ωB97M-V": {"on_each_member's_sign": {"agree": 3, "disagree": 0}, "on_each_pair's_order": {"agree": 3, "disagree": 0}, "mean_difference": -0.173, "mean_absolute_difference_as_percent_of_the_mean_size": 2.0, "mean_absolute_difference_in_changes_between_members_as_percent_of_their_mean_size": 4.4}, "CCSD(T) against ωB97M-V": {"on_each_member's_sign": {"agree": 3, "disagree": 0}, "on_each_pair's_order": {"agree": 3, "disagree": 0}, "mean_difference": -0.00667, "mean_absolute_difference_as_percent_of_the_mean_size": 0.3, "mean_absolute_difference_in_changes_between_members_as_percent_of_their_mean_size": 2.6}}}, {"quantity": "the threshold at 0 K of dissociative attachment, with the electron on what remains, in eV", "methods_and_checks": ["A threshold is the least energy that an electron has to bring for the parts at rest, with no barrier or resonance calculated, and a negative one means that the step gives out energy. Single points in PySCF, in a triple-zeta basis with diffuse functions (quadruple zeta for CCSD(T)), on ωB97X-D3(BJ) structures, with a shared spin–orbit shift and, unless the value is vertical, zero-point energy. A member may never have been made. Each ion has the lowest form that any start reached. Other isomers weren't searched for, and may lie lower. Thresholds of attachment aren't checked against measurements."], "members": [{"member": "e⁻ + InH2(NMe3) → InH(NMe3)⁻ (as loosely held pieces) + H (X = H)", "note": "InH(NMe3)⁻ has 1 stretched or broken In–N bond (4.31 Å). Without the long bond, its pieces are InH (Hirshfeld charge -0.90) and C3H9N (Hirshfeld charge -0.10). So this value isn't comparable with an intact ion's. In ωB97M-V the form found of InH(NMe3)⁻ lies 0.84 eV above In(NMe2)⁻ and CH4, which were calculated separately, so it's at best metastable, and a loose complex of those would be lower.", "ωB97M-V": 1.83, "PBE0-D3(BJ)": 1.63, "r²SCAN-D4": 1.74, "B2GP-PLYP-D3(BJ)": 1.75, "CCSD(T)": 1.77}, {"member": "e⁻ + InCl2(NMe3) → InCl(NMe3)⁻ + Cl (X = Cl)", "ωB97M-V": 2.32, "PBE0-D3(BJ)": 2.21, "r²SCAN-D4": 2.31, "B2GP-PLYP-D3(BJ)": 2.21, "CCSD(T)": 2.25}], "agreement": {"margin": 0.05, "all methods": {"on_each_member's_sign": {"agree": 2, "disagree": 0}, "on_each_pair's_order": {"agree": 1, "disagree": 0}}, "PBE0-D3(BJ) against ωB97M-V": {"on_each_member's_sign": {"agree": 2, "disagree": 0}, "on_each_pair's_order": {"agree": 1, "disagree": 0}, "mean_difference": -0.155, "mean_absolute_difference_as_percent_of_the_mean_size": 7.5, "mean_absolute_difference_in_changes_between_members_as_percent_of_their_mean_size": 18.4}, "r²SCAN-D4 against ωB97M-V": {"on_each_member's_sign": {"agree": 2, "disagree": 0}, "on_each_pair's_order": {"agree": 1, "disagree": 0}, "mean_difference": -0.05, "mean_absolute_difference_as_percent_of_the_mean_size": 2.4, "mean_absolute_difference_in_changes_between_members_as_percent_of_their_mean_size": 16.3}, "B2GP-PLYP-D3(BJ) against ωB97M-V": {"on_each_member's_sign": {"agree": 2, "disagree": 0}, "on_each_pair's_order": {"agree": 1, "disagree": 0}, "mean_difference": -0.095, "mean_absolute_difference_as_percent_of_the_mean_size": 4.6, "mean_absolute_difference_in_changes_between_members_as_percent_of_their_mean_size": 6.1}, "CCSD(T) against ωB97M-V": {"on_each_member's_sign": {"agree": 2, "disagree": 0}, "on_each_pair's_order": {"agree": 1, "disagree": 0}, "mean_difference": -0.065, "mean_absolute_difference_as_percent_of_the_mean_size": 3.1, "mean_absolute_difference_in_changes_between_members_as_percent_of_their_mean_size": 2.0}}}]}